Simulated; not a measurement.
{"formula": "CaPdZn2", "space_group": "Pnma", "property": "relaxed structure and formation energy", "method": {"name": "r²SCAN", "program": "dft", "known_error": "On alloys and other crystals with few anions or none in our tests, it missed measured formation enthalpies by 0.05 eV per atom and volumes by 1.5% on average. Its competing phases and elements may have used any of our builds. Put on one zero, their energies agreed within 0.13 meV per atom in nine of ten, but about one magnetic run in fifty ended in another state."}, "notes": ["A learned potential took the relaxation's first steps, and DFT finished it. No distortion of lower symmetry was looked for, except any that an order of spins or orbitals brings, so the crystal may be unstable against one.", "The hull is built from a list of measured and predicted phases of these elements, in the same method. Most of those were relaxed by a learned potential and then loosely by DFT, which in a few left the potential's cell as it was.", "In our tests the cohesive energies of 22 transition metals missed by 0.4 eV per atom on average, and a compound carries its elements' errors in proportion.", "The states at the Fermi level are averaged over about 0.1 eV.", "The formation energy is relative to fcc Ca, fcc Pd (ferromagnetic in r²SCAN, unlike the real metal; the moments lower that metal by about 10 meV per Pd atom) and hcp Zn.", "Our list of phases has no other structure of this formula, so none was compared."], "values": {"formation_energy_eV_per_atom": -0.528, "energy_above_hull_meV_per_atom": 10, "cohesive_energy_eV_per_atom": 2.81, "band_gap_eV": 0.0, "states_at_fermi_level_per_eV_per_atom": 0.46, "unenhanced_sommerfeld_coefficient_mJ_per_K2_per_mol_of_atoms": 1.07, "density_g_per_cm3": 6.05, "volume_Å3_per_atom": 19.01, "magnetic_order": "none", "dimensions_of_bonding": 3, "is_polar": false, "nearest_neighbours_Å": {"Pd–Zn": 2.56, "Ca–Pd": 2.9}, "neighbours": {"Ca": "3 Pd (2 at 2.90 and 1 at 3.32 Å) and 10 Zn at 3.14 to 3.39 Å", "Pd": "6 Zn (2 at 2.56, 2 at 2.57 and 2 at 2.62 Å) and 3 Ca (2 at 2.90 and 1 at 3.32 Å)", "Zn": "3 Pd (1 at 2.56, 1 at 2.57 and 1 at 2.62 Å), 4 Zn (1 at 2.70, 1 at 2.72 and 2 at 3.26 Å) and 5 Ca at 3.14 to 3.39 Å [distorted anticuboctahedron]"}, "shortest_distances_of_other_pairs_Å": {"Ca–Ca": 3.8, "Pd–Pd": 3.96}, "lowest_mixture_of_other_formulas": [{"formula": "CaPd2Zn3", "space_group": "P6/mmm", "share_of_atoms": 0.5, "formation_energy_eV_per_atom": -0.596, "structure_is_by_analogy": true}, {"formula": "CaZn2", "space_group": "Imma", "share_of_atoms": 0.25, "formation_energy_eV_per_atom": -0.318, "structure_is_from": "the Materials Project"}, {"formula": "CaPdZn", "space_group": "Pnma", "share_of_atoms": 0.25, "formation_energy_eV_per_atom": -0.642, "structure_is_from": "the Materials Project"}], "energy_above_that_mixture_meV_per_atom": 10}, "structure": {"cell": {"a": 7.599, "b": 7.084, "c": 5.65}, "sites": [["Ca", "4c", 0.0382, 0.25, 0.1093], ["Pd", "4c", 0.3676, 0.25, 0.8502], ["Zn", "8d", 0.1587, 0.0591, 0.5836]], "relaxed_in": "r²SCAN", "before_relaxation": {"source": "a guess, made by putting other elements into another crystal's structure, and relaxing or resizing it with learned potentials", "space_group": "Pnma", "cell": {"a": 7.615, "b": 7.121, "c": 5.592}, "sites": [["Ca", "4c", 0.0356, 0.25, 0.1123], ["Pd", "4c", 0.371, 0.25, 0.8572], ["Zn", "8d", 0.1633, 0.0604, 0.586]]}}, "notes_on_the_results": {"notes": ["The relaxed crystal is itself among the listed phases, one built by analogy with a form of CaPdCd₂.", "No lower state came from starting with parallel spins."]}, "run_times": {"relaxation_and_ground_state": ["The learned potential PET-MAD, first guess at the structure, which DFT may not use (16 atoms): 10 s on 4 vCPUs (AMD EPYC).", "r²SCAN single point, 2 runs (16 atoms): 15 s (120 k-points, light settings) and 20 s (36 k-points, spin-polarised) on 4 vCPUs (AMD EPYC).", "r²SCAN single point, 3 runs (16 atoms): from 10 s to 14 s (both of those: 120 k-points, spin-polarised, light settings) on 16 vCPUs (AMD EPYC), summing to 37 s.", "r²SCAN relaxation, 2 runs (16 atoms): 18 s (120 k-points, 6 steps) and 32 s (300 k-points, 5 steps) on 16 vCPUs (AMD EPYC).", "r²SCAN single point with band energies (16 atoms, 160 k-points, bands at 148 k-points): 25 s on 16 vCPUs (AMD EPYC).", "Together these used 33 vCPU-minutes."]}}